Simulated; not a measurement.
{"material": "amorphous SiO₂/largely crystalline HfO₂ with an oxide layer of 75% P and 25% Dy", "family": "dipole layers between amorphous silica and largely crystalline hafnia", "design": {"dopant": "Dy", "codopant": "P", "share": 75}, "added_cations_1e14_per_cm2": {"Dy": 1.81, "P": 5.44}, "method": "Learned potentials made this structure. NEP89 quenched the two films, and PET-MAD relaxed them, and then, with every mass set to 25 u, melted the middle of the stack at 5000 K, held it at 3200 K for 4.5 ps, cooled it to 1400 K in 9 ps and then to 100 K, and relaxed it. r²SCAN in our DFT code at 500 eV (PAW, Γ point, dipole correction) then relaxed it for up to 12 steps, towards 0.12 eV/Å. Atoms tagged 0 stayed where the potentials put them, and those tagged 2 moved as one body. The undoped stacks' and crystalline oxides' values were calculated beforehand in our DFT code, with the same PAW files. A threshold shift is the vacuum step of a blank, which is the same stack with a layer of HfO₂, less this stack's. The learned potential is poor for open 4f shells, so it melted Y in place of Dy, and only the DFT relaxation tells the two apart. There Dy is trivalent, with its 4f electrons held in the core, so their levels are left out of the gap. In trials with P alone, no chain of bonds joined the silica to the hafnia in 3 of 16 cells. The shift of such a cell is that of two separate faces with the oxide between them, and not of a bonded gate stack.", "check_against_measurements": "This method missed its check: for six elements, differences between mean shifts were 0.32 V off, where 0.25 was allowed and predicting no change gives 0.44. That supports a large change's direction, and not its size. The other quantities are unchecked. Measured with Dy alone, in other stacks: about −0.25 V from a 1 nm cap, of which an unknown share reached the interface (Van Elshocht et al., Journal of Vacuum Science and Technology B 27, 209, 2009). No measured shift was compared for P.", "limits": "There is no silicon channel, gate metal or fixed charge, and the layer was put at the interface by hand. The potentials have no explicit long-range electrostatics. PET-MAD's energies favour large dipoles more than r²SCAN's do, so it probably exaggerates differences between layers. The slab's free faces can set its gap. The melt's height is fixed by an assumed volume for each oxide, which the added thickness mostly repeats.", "note": "This is one small glass. Its step scatters from glass to glass by 0.6 to 1.2 V, depending on the layer, so only the mean of many is a prediction. A state's shares are as our DFT code divides it among the atoms, and another division would give other shares.", "caution": "Some of these results are doubtful; see the notes after them.", "zero_of_the_shifts": "The blank only adds HfO₂ to HfO₂, which should shift nothing, yet its vacuum step lies 0.26 ± 0.05 V from that of the stack with no layer, for an unknown cause. So the zero of these shifts is unsure by about that much, and those from the blank were mostly more negative than the measured ones.", "threshold_shift_of_all_cells_V": {"mean": -0.463, "standard_error": 0.103, "cells": 126, "mean_from_the_stack_with_no_layer": -0.189}, "r2SCAN": {"vacuum_step_hafnia_less_silica_eV": 0.367, "slab_gap_eV": 3.839, "highest_filled_state_shares": {"O": 0.95, "Si": 0.0, "Hf": 0.05, "P": 0.0, "Dy": 0.0}, "lowest_empty_state_shares": {"O": 0.71, "Si": 0.26, "Hf": 0.0, "P": 0.01, "Dy": 0.01}, "threshold_shift_V": -1.657, "largest_force_left_eV_per_angstrom": 0.093, "dopants": {"Dy": {"effective_coordination_number": 5.99, "oxygen_bond_angstrom": 2.292, "share_of_its_oxygens_on_Si": 0.15, "share_of_its_oxygens_on_Hf": 0.31}, "P": {"effective_coordination_number": 3.91, "oxygen_bond_angstrom": 1.537, "share_of_its_oxygens_on_Si": 0.22, "share_of_its_oxygens_on_Hf": 0.43}}, "Si_O_Si_bridges": 45, "oxygens_on_one_Si": 6, "O_O_bonds": 0}, "structure_from_the_learned_potentials": {"cell_angstrom": [10.5, 10.5, 30.0], "elements": "O O O Si O Si Si Si Si O O O Si O O Si O O Si O Si O O Si O Si O Si O Si O O O O O Si O O Si O Si O O O O O O Si O O O O O O O Si O Si Si Si Si O Si O O O O O Si O O O O Hf O Hf Hf O O O O O O O O O Hf Hf O O O Hf O Hf O O O O Hf O Hf O O O Hf O Hf Hf O O O O Hf Hf Hf O Hf Hf O Hf O O O Hf Hf Hf O O O Hf O Hf O O O O O O O O Hf O O O P O P O P O O O O O P Dy O Dy O O O O O O O O O P P O", "tags": "10100111100101111100001100001000111111010101001000010001111010110101010022122122122221112121112222212211211121221221111211112212122111212111122211111111111111111111111111", "positions_angstrom": [[1.96, 4.218, 10.445], [8.64, 5.703, 7.534], [2.242, 9.773, 9.183], [5.654, 4.928, 6.725], [6.681, 10.021, 8.834], [6.048, 1.022, 9.133], [0.977, 2.907, 10.578], [4.856, 7.572, 11.407], [1.182, 4.586, 9.048], [6.353, 4.644, 8.171], [8.553, 8.902, 7.416], [0.895, 2.443, 12.12], [1.719, 0.686, 8.516], [8.572, 0.974, 11.989], [5.003, 5.938, 11.499], [9.414, 10.187, 11.429], [3.109, 0.961, 12.177], [0.497, 10.37, 11.847], [2.967, 1.622, 5.946], [2.766, 3.223, 5.635], [8.082, 9.222, 8.914], [2.188, 3.916, 8.004], [7.841, 7.865, 9.796], [1.499, 0.962, 12.531], [8.873, 7.211, 5.387], [7.969, 4.474, 8.381], [9.904, 9.843, 5.375], [2.728, 4.519, 6.589], [9.984, 4.704, 12.103], [0.227, 0.651, 5.916], [0.451, 7.987, 6.757], [4.494, 1.259, 5.453], [7.629, 3.493, 12.096], [9.202, 10.068, 9.8], [8.265, 4.693, 9.926], [2.847, 8.303, 9.373], [1.508, 1.571, 9.835], [5.12, 0.201, 17.322], [8.563, 2.838, 5.993], [3.538, 7.912, 12.401], [8.208, 5.837, 5.964], [7.133, 1.881, 10.0], [2.876, 1.287, 7.54], [5.906, 1.481, 12.3], [8.455, 3.114, 7.607], [5.592, 3.574, 5.859], [7.743, 5.479, 15.957], [9.53, 8.482, 6.203], [0.432, 0.506, 7.532], [6.58, 5.996, 5.916], [1.726, 0.815, 5.254], [6.228, 8.252, 11.832], [4.114, 5.325, 6.85], [0.811, 6.047, 8.543], [7.326, 1.817, 5.578], [7.745, 7.758, 11.431], [4.679, 1.157, 10.064], [4.447, 1.724, 11.595], [4.161, 4.856, 12.374], [1.43, 6.865, 7.291], [7.332, 1.97, 11.628], [1.761, 5.754, 6.14], [8.5, 4.779, 11.527], [10.464, 3.539, 9.434], [8.563, 4.352, 5.308], [4.202, 3.357, 11.795], [5.712, 1.647, 7.692], [4.356, 8.146, 9.96], [5.797, 2.002, 6.121], [8.812, 8.812, 12.055], [2.737, 7.598, 7.921], [9.898, 2.016, 5.612], [8.236, 3.018, 22.932], [9.71, 10.017, 24.317], [1.015, 7.268, 12.909], [9.712, 3.018, 24.317], [1.873, 8.267, 23.214], [3.1, 6.577, 19.994], [0.506, 4.766, 24.685], [2.986, 6.517, 22.929], [7.185, 8.796, 15.358], [5.707, 6.519, 22.735], [8.565, 1.269, 24.746], [3.314, 4.768, 24.743], [8.234, 6.521, 22.933], [2.018, 3.166, 14.622], [6.144, 2.868, 20.304], [0.738, 3.627, 17.599], [0.505, 8.268, 24.688], [9.858, 4.932, 21.012], [5.706, 10.018, 22.736], [8.021, 9.995, 20.575], [1.509, 5.289, 18.377], [0.975, 6.338, 20.555], [0.459, 3.017, 22.729], [5.754, 1.267, 24.692], [2.988, 3.018, 22.929], [8.565, 8.27, 24.746], [4.46, 3.016, 24.319], [8.195, 3.264, 19.85], [7.123, 1.269, 23.221], [3.312, 1.268, 24.742], [2.644, 2.886, 18.113], [4.535, 4.315, 20.118], [7.125, 4.768, 23.219], [2.008, 10.498, 18.884], [5.247, 6.216, 20.23], [2.983, 6.654, 17.994], [0.457, 10.016, 22.73], [6.711, 5.936, 18.806], [0.457, 6.518, 22.73], [8.566, 4.77, 24.745], [8.406, 5.314, 19.666], [7.121, 8.269, 23.222], [1.875, 4.766, 23.214], [6.478, 2.109, 18.296], [2.756, 3.078, 20.165], [3.378, 1.004, 18.005], [0.495, 2.88, 19.376], [4.457, 10.017, 24.32], [1.378, 8.31, 21.05], [4.308, 1.772, 19.779], [1.904, 4.615, 21.158], [9.828, 2.846, 20.961], [1.874, 1.268, 23.213], [9.71, 6.518, 24.317], [9.748, 9.513, 19.411], [5.754, 4.767, 24.69], [2.424, 6.024, 15.046], [4.458, 6.516, 24.32], [5.709, 3.017, 22.735], [10.206, 8.238, 17.856], [4.807, 7.38, 18.444], [7.94, 8.392, 17.632], [3.312, 8.268, 24.741], [7.28, 8.278, 21.105], [0.505, 1.268, 24.685], [6.993, 1.255, 21.149], [9.868, 6.829, 19.337], [6.83, 4.89, 21.072], [0.852, 10.206, 20.508], [2.985, 10.018, 22.93], [8.234, 10.019, 22.933], [5.753, 8.268, 24.694], [6.455, 0.646, 17.909], [9.625, 0.86, 20.992], [2.215, 7.131, 12.071], [1.304, 0.815, 14.142], [3.935, 5.888, 15.153], [1.972, 7.447, 10.553], [2.953, 1.168, 15.968], [7.91, 6.248, 11.951], [10.152, 4.479, 15.61], [4.778, 7.141, 15.02], [1.754, 1.816, 15.282], [0.849, 4.933, 13.768], [7.576, 0.358, 16.82], [6.262, 7.021, 16.789], [0.644, 1.984, 16.33], [9.848, 6.731, 16.506], [4.226, 5.388, 16.598], [6.755, 10.215, 19.064], [2.641, 5.595, 12.302], [1.821, 1.463, 21.126], [1.653, 8.044, 17.723], [9.591, 9.522, 16.269], [9.266, 4.614, 17.804], [8.079, 9.362, 16.41], [9.166, 5.375, 16.416], [4.433, 4.872, 13.994]]}, "structure_after_r2SCAN": {"cell_angstrom": [10.5, 10.5, 30.0], "elements": "O O O Si O Si Si Si Si O O O Si O O Si O O Si O Si O O Si O Si O Si O Si O O O O O Si O O Si O Si O O O O O O Si O O O O O O O Si O Si Si Si Si O Si O O O O O Si O O O O Hf O Hf Hf O O O O O O O O O Hf Hf O O O Hf O Hf O O O O Hf O Hf O O O Hf O Hf Hf O O O O Hf Hf Hf O Hf Hf O Hf O O O Hf Hf Hf O O O Hf O Hf O O O O O O O O Hf O O O P O P O P O O O O O P Dy O Dy O O O O O O O O O P P O", "tags": "10100111100101111100001100001000111111010101001000010001111010110101010022122122122221112121112222212211211121221221111211112212122111212111122211111111111111111111111111", "positions_angstrom": [[1.884, 4.2, 10.446], [8.64, 5.703, 7.534], [2.245, 9.783, 9.17], [5.654, 4.928, 6.725], [6.681, 10.021, 8.834], [6.048, 1.011, 9.126], [0.887, 2.9, 10.553], [4.873, 7.585, 11.358], [1.154, 4.573, 9.033], [6.353, 4.644, 8.171], [8.553, 8.902, 7.416], [0.774, 2.389, 12.071], [1.719, 0.686, 8.516], [8.529, 0.938, 11.979], [5.02, 5.95, 11.373], [9.391, 10.167, 11.421], [3.067, 0.991, 12.088], [0.478, 10.33, 11.797], [2.967, 1.622, 5.946], [2.766, 3.223, 5.635], [8.082, 9.222, 8.914], [2.188, 3.916, 8.004], [7.844, 7.855, 9.782], [1.465, 0.942, 12.462], [8.873, 7.211, 5.387], [7.969, 4.474, 8.381], [9.904, 9.843, 5.375], [2.728, 4.519, 6.589], [9.988, 4.682, 12.018], [0.227, 0.651, 5.916], [0.451, 7.987, 6.757], [4.494, 1.259, 5.453], [7.618, 3.475, 12.086], [9.189, 10.071, 9.79], [8.24, 4.684, 9.921], [2.862, 8.322, 9.357], [1.468, 1.578, 9.812], [5.24, 0.155, 17.057], [8.563, 2.838, 5.993], [3.557, 7.921, 12.347], [8.208, 5.837, 5.964], [7.111, 1.883, 10.0], [2.876, 1.287, 7.54], [5.86, 1.483, 12.274], [8.455, 3.114, 7.607], [5.592, 3.574, 5.859], [7.791, 5.453, 15.742], [9.53, 8.482, 6.203], [0.432, 0.506, 7.532], [6.58, 5.996, 5.916], [1.726, 0.815, 5.254], [6.236, 8.257, 11.808], [4.114, 5.325, 6.85], [0.811, 6.047, 8.543], [7.326, 1.817, 5.578], [7.746, 7.738, 11.42], [4.669, 1.096, 10.024], [4.422, 1.718, 11.525], [4.192, 4.839, 12.226], [1.43, 6.865, 7.291], [7.301, 1.954, 11.631], [1.761, 5.754, 6.14], [8.484, 4.762, 11.519], [10.423, 3.528, 9.363], [8.563, 4.352, 5.308], [4.208, 3.36, 11.602], [5.712, 1.647, 7.692], [4.377, 8.182, 9.919], [5.797, 2.002, 6.121], [8.82, 8.78, 12.036], [2.737, 7.598, 7.921], [9.898, 2.016, 5.612], [8.358, 3.025, 22.631], [9.832, 10.024, 24.015], [1.05, 7.252, 12.865], [9.834, 3.024, 24.015], [1.994, 8.274, 22.912], [3.19, 6.582, 19.7], [0.628, 4.772, 24.383], [3.108, 6.524, 22.628], [7.254, 8.779, 15.033], [5.829, 6.526, 22.434], [8.687, 1.275, 24.444], [3.435, 4.774, 24.442], [8.356, 6.527, 22.632], [2.053, 3.156, 14.401], [6.25, 2.881, 20.011], [0.81, 3.627, 17.455], [0.627, 8.275, 24.386], [9.952, 4.944, 20.72], [5.828, 10.024, 22.434], [8.182, 10.01, 20.284], [1.585, 5.316, 18.095], [1.06, 6.356, 20.273], [0.581, 3.023, 22.427], [5.876, 1.274, 24.391], [3.11, 3.024, 22.627], [8.687, 8.276, 24.444], [4.582, 3.023, 24.018], [8.253, 3.327, 19.532], [7.245, 1.275, 22.919], [3.434, 1.275, 24.441], [2.73, 2.899, 17.931], [4.644, 4.323, 19.885], [7.246, 4.775, 22.918], [2.169, 10.498, 18.587], [5.32, 6.228, 19.965], [3.071, 6.68, 17.714], [0.578, 10.023, 22.428], [6.777, 5.961, 18.53], [0.579, 6.525, 22.429], [8.688, 4.777, 24.443], [8.48, 5.405, 19.428], [7.243, 8.276, 22.921], [1.997, 4.772, 22.912], [6.581, 2.115, 17.961], [2.866, 3.079, 19.975], [3.541, 1.038, 17.783], [0.579, 2.903, 19.214], [4.578, 10.024, 24.018], [1.494, 8.316, 20.749], [4.461, 1.787, 19.518], [2.013, 4.647, 20.867], [9.797, 2.865, 20.724], [1.996, 1.274, 22.912], [9.832, 6.525, 24.015], [9.887, 9.531, 19.088], [5.876, 4.773, 24.388], [2.525, 5.983, 14.913], [4.579, 6.523, 24.018], [5.831, 3.023, 22.434], [10.288, 8.242, 17.536], [4.876, 7.424, 18.15], [8.023, 8.398, 17.307], [3.434, 8.274, 24.44], [7.455, 8.278, 20.792], [0.627, 1.275, 24.383], [7.161, 1.29, 20.844], [9.956, 6.875, 19.048], [6.929, 4.93, 20.799], [0.995, 10.21, 20.206], [3.106, 10.024, 22.628], [8.356, 10.025, 22.631], [5.875, 8.274, 24.393], [6.58, 0.648, 17.595], [9.786, 0.872, 20.697], [2.245, 7.131, 12.022], [1.333, 0.776, 14.064], [4.038, 5.822, 14.977], [1.981, 7.472, 10.515], [3.104, 1.244, 15.742], [7.894, 6.229, 11.946], [10.152, 4.389, 15.396], [4.868, 7.069, 14.768], [1.846, 1.828, 15.13], [0.889, 4.931, 13.683], [7.667, 0.352, 16.473], [6.345, 7.032, 16.542], [0.76, 1.981, 16.19], [9.934, 6.688, 16.196], [4.37, 5.335, 16.402], [6.952, 10.254, 18.755], [2.688, 5.606, 12.194], [2.017, 1.412, 20.843], [1.725, 8.055, 17.44], [9.665, 9.496, 15.908], [9.335, 4.652, 17.6], [8.158, 9.352, 16.072], [9.215, 5.345, 16.189], [4.495, 4.78, 13.827]]}, "notes_on_the_results": {"known_limit": "Where our DFT code holds a lanthanide's 4f shell in the core, it uses pslibrary's PAW files with an added f projector. That projector was set by agreement with VASP, so a repeat in VASP isn't wholly independent. "}, "run_times": ["melt and quench of 2 cells with the learned potential PET-MAD, 64 runs (170 atoms): 3,767 to 6,128 s each on 4 vCPUs (AMD EPYC).", "r²SCAN relaxation in our DFT code, 128 runs (170 atoms): 126 to 942 s each on 16 vCPUs (AMD EPYC, Intel Xeon).", "HSE06 single point in our DFT code, 4 runs (170 atoms): 458 to 932 s each on 16 vCPUs (AMD EPYC, Intel Xeon)."]}